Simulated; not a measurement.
{"formula": "Ta2CoB2", "space_group": "Immm", "property": "relaxed structure and formation energy", "method": {"name": "r²SCAN", "program": "dft", "known_error": "On magnetic metals in our tests, it missed measured formation enthalpies by 0.08 eV per atom and volumes by 2% on average. Its competing phases and elements may have used any of our builds. Put on one zero, their energies agreed within 0.13 meV per atom in nine of ten, but about one magnetic run in fifty ended in another state."}, "notes": ["A learned potential took the relaxation's first steps, and DFT finished it. No distortion of lower symmetry was looked for, except any that an order of spins or orbitals brings, so the crystal may be unstable against one.", "The values with spin–orbit coupling rest on a further run, with no atom moved and the spins started along c. All the others leave it out.", "The hull is built from a list of measured and predicted phases of these elements, in the same method. Most of those were relaxed by a learned potential and then loosely by DFT, which in a few left the potential's cell as it was.", "In our tests the cohesive energies of 22 transition metals missed by 0.4 eV per atom on average, and a compound carries its elements' errors in proportion.", "The states at the Fermi level are averaged over about 0.1 eV.", "The formation energy is relative to bcc Ta, ferromagnetic fcc Co (lower in r²SCAN than its usual form) and α-rhombohedral B.", "Our list of phases has no other structure of this formula, so none was compared.", "r²SCAN puts the magnetic metals Cr, Fe and Co too low in energy beside many of their compounds, so one that has been made can seem unstable, most of all where that element is among its competing phases. In our tests, the formation energies of CoSb, Co₂P, Zr₂Co, HfCo₂, FeGe, FeSi and Cr₃Si lay about 0.1 to 0.2 eV per atom above measured ones, but those of Pt's alloys with Cr or Fe (CrPt₃, FePt, FePt₃ and Fe₃Pt) lay about as far below.", "r²SCAN can give a metal moments that are too large, or that the real one lacks, and can choose the wrong order."], "structure": {"cell": {"a": 3.241, "b": 4.662, "c": 7.241}, "sites": [["Ta", "4i", 0, 0, 0.2924], ["Co", "2b", 0, 0.5, 0.5], ["B", "4g", 0, 0.2975, 0]], "relaxed_in": "r²SCAN", "before_relaxation": {"source": "a calculated one from the Alexandria database", "space_group": "Immm", "cell": {"a": 3.253, "b": 4.682, "c": 7.292}, "sites": [["Ta", "4i", 0, 0, 0.2926], ["Co", "2b", 0, 0.5, 0.5], ["B", "4g", 0, 0.2967, 0]]}}, "values": {"formation_energy_eV_per_atom": -0.693, "energy_above_hull_meV_per_atom": 29, "cohesive_energy_eV_per_atom": 7.3, "band_gap_eV": 0.0, "states_at_fermi_level_per_eV_per_atom": 0.38, "unenhanced_sommerfeld_coefficient_mJ_per_K2_per_mol_of_atoms": 0.91, "density_g_per_cm3": 13.43, "volume_Å3_per_atom": 10.94, "magnetic_order": "antiferromagnetic", "kind_of_order_is_decided_in_this_method": true, "net_moment_μB_per_formula_unit": 0.0, "formation_energy_with_spin_orbit_eV_per_atom": -0.695, "band_gap_with_spin_orbit_eV": 0.0, "states_at_fermi_level_with_spin_orbit_per_eV_per_atom": 0.39, "dimensions_of_bonding": 3, "is_polar": false, "nearest_neighbours_Å": {"B–B": 1.89, "Co–B": 2.13, "Ta–B": 2.4}, "neighbours": {"Ta": "6 B (4 at 2.40 and 2 at 2.53 Å), 4 Co (2 at 2.67 and 2 at 2.77 Å) and 7 Ta (4 at 2.90, 1 at 3.01 and 2 at 3.24 Å)", "Co": "4 B at 2.13 Å and 8 Ta (4 at 2.67 and 4 at 2.77 Å)", "B": "1 B at 1.89 Å, 2 Co at 2.13 Å and 6 Ta (4 at 2.40 and 2 at 2.53 Å)"}, "shortest_distances_of_other_pairs_Å": {"Co–Co": 3.24}, "lowest_mixture_of_other_formulas": [{"formula": "TaCoB", "space_group": "P-62m", "share_of_atoms": 0.6, "formation_energy_eV_per_atom": -0.614, "structure_is_by_analogy": true}, {"formula": "TaB", "space_group": "Cmcm", "share_of_atoms": 0.4, "formation_energy_eV_per_atom": -0.884, "structure_is_from": "the Materials Project"}], "energy_above_that_mixture_meV_per_atom": 29}, "notes_on_the_results": {"notes": ["The relaxed crystal is itself among the listed phases, one from Alexandria."]}, "run_times": {"relaxation_and_ground_state": ["The learned potential PET-OMat, first guess at the structure, which DFT may not use (5 atoms): 7 s on 4 vCPUs (Intel Xeon).", "r²SCAN single point, 7 runs: from 4 s (5 atoms, 192 k-points, spin-polarised) to 19 s (10 atoms, 288 k-points, spin-polarised, light settings) on 4 vCPUs, summing to 71 s.", "r²SCAN single point, 5 runs (spin-polarised): from 6 s (10 atoms, 288 k-points, light settings) to 15 s (10 atoms, 960 k-points) on 16 vCPUs (AMD EPYC), summing to 53 s.", "r²SCAN relaxation, 2 runs (6 steps): 5 s (5 atoms, 675 k-points) and 12 s (10 atoms, 360 k-points, spin-polarised) on 16 vCPUs (AMD EPYC).", "r²SCAN relaxation, 2 runs (5 atoms): 12 s (675 k-points, 6 steps) and 29 s (1,600 k-points, 4 steps) on 4 vCPUs.", "r²SCAN single point with band energies (10 atoms, 960 k-points, bands at 534 k-points, spin-polarised): 17 s on 16 vCPUs (AMD EPYC).", "r²SCAN single point with density of states (10 atoms, 192 k-points, 1,536-point k-mesh for the density of states, spin-polarised): 17 s on 16 vCPUs (AMD EPYC).", "r²SCAN+SOC single point with density of states (10 atoms, 192 k-points, 1,536-point k-mesh for the density of states): 46 s on 16 vCPUs (AMD EPYC).", "Together these used 48 vCPU-minutes."]}}